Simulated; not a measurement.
{"formula": "CsBaCuBr4", "space_group": "P2_1/m", "property": "refractive index and optical absorption", "method": {"name": "r²SCAN+rVV10 by independent particles, moved to HSE06's gap, without excitons, local fields, phonons or spin–orbit coupling", "program": "dft", "known_error": "In our tests on 54 crystals with direct gaps over 1.2 eV, it missed the refractive index measured below the gap by 3% on average, while Abbe numbers were about a quarter too high, and absorption near the edge was often only half the measured."}, "notes": ["The onsets rest on HSE06's gap, which is too narrow in such halides, and leave out excitons, which lower a real edge and so take back part of that error. In our tests on five, that gap lay from 1.5 eV under the measured edge of absorption to 0.3 above it.", "The remaining notes are on the crystal's structure and ground state.", "r²SCAN binds monovalent Cu in halides too weakly against divalent Cu and the metal, by 0.3 to 0.5 eV for each Cu atom in our tests against measurement. So it makes the real CuCl, CuBr and CuI unstable, and halides with less Cu too stable.", "r²SCAN+rVV10 puts Cu's and Ag's filled d levels too high, so such a compound's gap is typically 1 to 2 eV too narrow, and can close."], "structure": {"cell": {"a": 6.577, "b": 7.492, "c": 10.254, "beta": 114.02}, "sites": [["Cs", "2e", 0.2178, 0.25, 0.4272], ["Ba", "2e", 0.2815, 0.25, 0.9502], ["Cu", "2e", 0.6833, 0.25, 0.7964], ["Br", "2e", 0.8654, 0.25, 0.6383], ["Br", "2e", 0.8847, 0.25, 0.0568], ["Br", "4f", 0.4438, 0.5129, 0.7587]], "relaxed_in": "r²SCAN+rVV10", "starting_structure": "a calculated one from the Alexandria database"}, "values": {"refractive_index_at_long_wavelengths": 1.83, "electronic_permittivity": 3.35, "refractive_index_at_589_nm": 1.87, "refractive_index_at_589_nm_by_polarisation": {"along b": 1.85, "at 38° from a": 1.86, "at 14° from c": 1.89}, "birefringence_at_long_wavelengths": 0.044, "birefringence_at_589_nm": 0.048, "abbe_number": 32, "onset_of_direct_absorption_at_1_per_μm_eV": 4.42, "onset_above_band_gap_eV": 0.32, "onset_of_direct_absorption_at_10_per_μm_eV": 5.12, "direct_absorption_at_589_nm_per_μm": 0, "efficiency_of_an_ideal_solar_cell_0.5_μm_thick_by_direct_absorption_percent": 0.0}, "ground_state": {"method": "r²SCAN+rVV10", "program": "dft", "energy_above_hull_meV_per_atom": 8, "magnetic_order": "none"}, "notes_on_the_results": {"notes": ["Every transition is moved up by 1.13 eV, which makes the least direct gap 4.11 eV, as in HSE06. That is also its band gap, to within 0.02 eV.", "The transition across r²SCAN+rVV10's least direct gap, at Γ, is weak: its Kane energy 2|p|²/m is 0.22 eV, as a mean over polarisations. The first transition at that point whose mean Kane energy is 1 eV or more lies 2.46 eV higher.", "Direct absorption that is under 1 per μm, but can still matter in a thick piece, begins at the least direct gap of 4.11 eV.", "Some polarisation reaches 1 per μm at 4.38 eV, and at 4.56 eV all of them do, a spread of 0.18 eV. The first polarisation lies at 17° from a and the last at 37° from a, 53° apart.", "Up to 11 eV, the mean ε₂, smoothed by 0.1 eV, has peaks of 1.6 at 5.9 eV and 5.7 at 8.7 eV."]}, "run_times": {"this_property": ["HSE06 single point with band energies (14 atoms, 24 k-points, bands at 4 k-points): 27 s on 16 vCPUs (Intel Xeon).", "r²SCAN+rVV10 single point with independent-particle optics (14 atoms, 40 k-points, 156 bands, k·p interpolation between the k-points): 2.1 min on 4 vCPUs (Intel Xeon).", "r²SCAN+rVV10 single point with independent-particle optics (14 atoms, 40 k-points, 1 k-point for the optics, 43 empty bands): 32 s on 4 vCPUs (Intel Xeon).", "Together these used 18 vCPU-minutes."]}}